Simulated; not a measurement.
{"formula": "LaZnSn", "space_group": "P-6m2", "property": "Mössbauer parameters", "of": {"nucleus": "119Sn"}, "method": {"name": "r²SCAN", "program": "dft", "known_error": "In our tests its isomer shifts missed 27 measured ones by 0.12 mm/s on average, and its splittings were typically a quarter off, and too large for tin(II)."}, "notes": ["The parameters are for atoms at rest. Velocities are for the γ ray of 23.87 keV. The splitting has the sign of eQVzz, for the excited level's tabulated quadrupole moment Q of −132 mb (Stone, IAEA, INDC(NDS)-0833, 2021). A site's number counts its element's sites in the structure's order.", "The isomer shift is against CaSnO₃ or SnO₂, from the density at the nucleus by a straight line that is fitted to the measured shifts of 27 sites. How well it ranks similar crystals hasn't been tested.", "Spin–orbit coupling is left out, which can move the gradients at and beside Sn. In our tests it moved some heavy elements' by next to nothing, and Bi's in Bi₂Se₃ by over half."], "caution": "The crystal's structure or ground state is in some doubt; see the notes after the results.", "values": {"sites": {"Sn1": {"isomer_shift_mm_per_s": 1.69, "quadrupole_splitting_mm_per_s": 0.66, "Vzz_1e21_V_per_m2": -7.95, "asymmetry": 0, "Vzz_axis": "along c"}, "Sn2": {"isomer_shift_mm_per_s": 1.74, "quadrupole_splitting_mm_per_s": 0.4, "Vzz_1e21_V_per_m2": -4.88, "asymmetry": 0, "Vzz_axis": "along c"}}, "mean_isomer_shift_mm_per_s": 1.73}, "structure": {"cell": {"a": 4.538, "c": 13.306}, "sites": [["La", "1a", 0, 0, 0], ["La", "2g", 0, 0, 0.3312], ["Zn", "1d", "1/3", "2/3", 0.5], ["Zn", "2i", "2/3", "1/3", 0.1324], ["Sn", "1f", "2/3", "1/3", 0.5], ["Sn", "2h", "1/3", "2/3", 0.1757]], "relaxed_in": "r²SCAN", "starting_structure": "a calculated one from the Alexandria database"}, "ground_state": {"method": "r²SCAN", "program": "dft", "energy_above_hull_meV_per_atom": 28, "magnetic_order": "none"}, "notes_on_the_results": {"notes": ["By Löwdin's projections, Sn1's valence shell holds 1.46 s and 3.59 p electrons, of which the p orbital along the axis of Vzz holds 1.25 electrons, and the two across it 1.17 each on average; Sn2's valence shell holds 1.46 s and 3.52 p electrons, of which the p orbital along the axis of Vzz holds 1.18 electrons, and the two across it 1.17 each on average. These counts move charge from anions to cations, so they compare only between sites with like neighbours, and to about 0.03 electron. In our tests an imbalance of under 0.2 electron followed the gradient poorly. In a few test crystals an s electron was worth about +3.6 mm/s of shift, and a p electron −0.4.", "The remaining notes are on the crystal's structure and ground state.", "The crystal lies 28 meV per atom above another structure of this formula, one from the Materials Project in space group P6_3/mmc."]}, "run_times": {"this_property": ["r²SCAN single point with electric field gradients (9 atoms, 2,268 k-points): 31 s on 16 vCPUs (AMD EPYC).", "r²SCAN single point with electric field gradients (9 atoms, 980 k-points): 52 s on 4 vCPUs (AMD EPYC).", "r²SCAN single point (9 atoms, 484 k-points): 48 s on 4 vCPUs (AMD EPYC).", "Together these used 15 vCPU-minutes."]}}